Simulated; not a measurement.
{"formula": "Zr2Co12P7", "space_group": "P-6", "property": "magnetic ground state among collinear orders", "method": {"name": "r²SCAN", "program": "dft", "known_error": "On metals of V to Ni other than oxides and halides in our tests, it told rightly whether a magnet has a net moment or is an antiferromagnet in 82 of 96, made strong magnets' net moments 14% too large on average, and gave moments to 13 of 22 that have no magnetic order. Its competing phases and elements may have used one too. Put on one zero, their energies agreed within 0.13 meV per atom in nine of ten, but about one magnetic run in fifty ended in another state."}, "notes": ["The moments are spins alone, and a site's is that within a sphere whose radius is about 0.4 of its atom's shortest bond.", "A label such as Zr1 counts that element's sites, in the structure's order.", "The polarisation is averaged over about 0.1 eV.", "Moments that are too large can reverse the polarisation's sign, as they do in iron.", "In our tests r²SCAN made most magnetic metals' net moments too large, a few by over half. A weak moment can be several times too large, and even a large one may not be real."], "caution": "Some of these results are doubtful; see the notes after them.", "structure": {"cell": {"a": 8.836, "c": 3.546}, "sites": [["Zr", "1a", 0, 0, 0], ["Zr", "1d", "1/3", "2/3", 0.5], ["Co", "3j", 0.1027, 0.3958, 0], ["Co", "3j", 0.3921, 0.2136, 0], ["Co", "3k", 0.0507, 0.7698, 0.5], ["Co", "3k", 0.5348, 0.1003, 0.5], ["P", "1e", "2/3", "1/3", 0], ["P", "3j", 0.0775, 0.6281, 0], ["P", "3k", 0.2588, 0.0419, 0.5]], "relaxed_in": "r²SCAN", "starting_structure": "a calculated one from the Materials Project"}, "values": {"magnetic_order": "ferromagnetic", "kind_of_order_is_decided_in_this_method": true, "net_moment_μB_per_formula_unit": 7.36, "magnetisation_T": 0.36, "site_moments_μB": {"Zr1": 0.06, "Co1": 0.52, "Co2": 0.47, "Co3": 0.44, "Co4": 1.26, "P1": -0.04}, "spin_polarisation_at_fermi_level_percent": 31, "list_of_orders": [{"order": "parallel spins", "energy_meV_per_magnetic_atom": 0}, {"order": "spins opposed in none of the Co2–Co4 pairs at 2.65 Å, 2/3 of the Co4–Co4 pairs at 3.10 Å and none at 3.55 Å (0.5 to 1.4 μB on only 7/9 of the Co)", "energy_meV_per_magnetic_atom": 32}, {"order": "spins opposed in half of the Co2–Co4 pairs at 2.65 Å, none of the Co4–Co4 pairs at 3.10 Å and all at 3.55 Å (0.2 to 1.5 μB on only 2/3 of the Co)", "energy_meV_per_magnetic_atom": 79}]}, "ground_state": {"method": "r²SCAN", "program": "dft", "energy_above_hull_meV_per_atom": 0}, "notes_on_the_results": {"notes": ["By their coarse meshes of k-points, the list's energies can be several meV off.", "This is the lowest state found from 16 collinear starts. The list's distances and energies, per magnetic atom, are from rougher runs with fewer k-points, on the structure relaxed from parallel spins. With the two compared states relaxed and with the full k-points, the best other state lies 29 meV per magnetic atom higher. The list leaves out further states, from +80 up. The atoms that count as magnetic here are half of the Co.", "It isn't a half-metal: the minority spin has a gap of 0.08 eV, but the Fermi level lies 0.07 eV below it."]}}